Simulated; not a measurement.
{"formula": "SrAg2GaS4", "space_group": "I-42m", "property": "plasma frequency and Fermi velocity", "method": {"name": "r²SCAN", "program": "The DFT code and BoltzTraP2 26.3.1", "known_error": "In our tests on 28 metals, its plasma frequencies missed the measured ones by 13% in the median and were mostly too high, most of all in the magnets Fe and FeSn, at 1.7 and 2.6 times the measured."}, "notes": ["BoltzTraP2 interpolated the bands from 126 irreducible k-points. The sums over the Fermi surface are at 300 K, without spin–orbit coupling. The plasma frequency is Drude's, unscreened. All electrons are taken to have one mean free path λ, which isn't calculated. Correlations that make electrons heavier are left out."], "values": {"plasma_frequency_eV": 2.16, "rms_fermi_velocity_1e5_m_per_s": 2.92, "resistivity_times_mean_free_path_1e-16_ohm_m2": 35.8, "lowest_plasma_frequency_eV": 1.55, "highest_plasma_frequency_eV": 2.41, "resistivity_times_mean_free_path_along_best_axis_1e-16_ohm_m2": 30.9, "resistivity_times_mean_free_path_along_worst_axis_1e-16_ohm_m2": 51.9}, "structure": {"cell": {"a": 6.815, "c": 7.496}, "sites": [["Ag", "4d", 0, 0.5, 0.25], ["Sr", "2a", 0, 0, 0], ["Ga", "2b", 0, 0, 0.5], ["S", "8i", 0.1952, 0.1952, 0.3274]], "relaxed_in": "r²SCAN", "starting_structure": "a calculated one from the Alexandria database"}, "ground_state": {"method": "r²SCAN", "program": "dft", "energy_above_hull_meV_per_atom": 11, "magnetic_order": "none"}, "notes_on_the_results": {"notes": ["The plasma frequency is 2.41 eV in the ab plane and 1.55 along c, with a root mean square of 2.16. On their own k-mesh, these sums have 0.46 states per eV and atom at the Fermi level.", "The resistivity times λ is 30.9 × 10⁻¹⁶ Ω m² in the ab plane and 51.9 along c, with a harmonic mean of 35.8."]}, "run_times": {"this_property": ["r²SCAN single point with band energies, 2 runs (8 atoms, 256 k-points): 21 s (bands at 59 k-points) and 31 s (bands at 126 k-points) on 4 vCPUs (AMD EPYC).", "r²SCAN single point with band energies (8 atoms, 256 k-points, bands at 320 k-points): 20 s on 16 vCPUs (AMD EPYC).", "BoltzTraP2, band interpolation and Boltzmann transport, 2 runs (8 atoms, 2 bands): 2 s (59 irreducible k-points) and 2 s (126 irreducible k-points) on 4 vCPUs (AMD EPYC).", "Together these used 9.1 vCPU-minutes."]}}